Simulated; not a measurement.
{"formula": "SrCa2Ga", "space_group": "Cmcm", "property": "orbital make-up of the electronic states", "method": {"name": "r²SCAN, with Löwdin's projections of the states", "program": "our DFT code", "known_error": "In our tests on 61 crystals, our DFT code and VASP agreed within 0.05 eV on a centre and 1 point on a share nine times in ten, but another choice of orbitals often changes a share by 10 to 60% of itself, and typically moves a centre by 0.1 eV, or by 0.3 for an early metal's d and 0.7 for a metal's p."}, "notes": ["Our DFT code projects the states on free atoms' orbitals, made orthogonal by Löwdin's method, and our own script averages over energy, so counts and shares are approximate.", "A shell's centre is the mean energy of the middle 80% of its filled states, over all its element's atoms, and its marks are the means around their 10% and 90% points. Its count includes its share of the bonds, so a formally empty shell has one too.", "Energies are from the Fermi level, and states are counted down to −17 eV. A shell may have gaps between its marks, so its centre is a mean and needn't be a level. Weight in a distant band can pull a mark far out, and the centre too.", "Densities of states are of both spins, and are converged to about 5%, except beside narrow peaks and in dips. Those at the Fermi level are averaged over about 0.1 eV, so beside a steep edge they take in its tail.", "The rest of the states lies in shells that aren't named, such as most elements' outer s, or in no orbital, as between the atoms. Most metals' empty p shells aren't projected on, so their neighbours' counts and shares take in part of that weight.", "The empty d shells of Sr and Ca are projected on for the shares, and not for the counts.", "The d shells of Sr and Ca are wide enough to take in part of the neighbours' states, so their weight at the Fermi level can be too high."], "caution": "The crystal's structure or ground state is in some doubt; see the notes after the results.", "values": {"filled_shells": {"Ga 4s": {"electrons_per_atom": 1.7, "centre_eV": -5.78, "lower_mark_eV": -6.2, "upper_mark_eV": -3.6}, "Ga 4p": {"electrons_per_atom": 3.8, "centre_eV": -1.08, "lower_mark_eV": -2.3, "upper_mark_eV": -0.4}}, "states_at_the_fermi_level_per_eV_per_atom": 0.34, "mean_states_per_eV_per_atom_in_ranges_from_the_fermi_level": {"−1.5 to 0 eV": 0.74, "−0.3 to 0 eV": 0.37, "0 to 0.3 eV": 0.4, "0 to 1.5 eV": 0.92}, "shares_at_the_fermi_level_percent": {"Ca 3d": 38, "Sr 4d": 23, "Ga 4p": 23, "Ga 4s": 1, "the rest": 15}, "states_at_the_fermi_level_per_eV_per_atom_of_its_element": {"Sr 4d": 0.32, "Ca 3d": 0.26, "Ga 4s": 0.011, "Ga 4p": 0.31}}, "structure": {"cell": {"a": 5.254, "b": 12.6, "c": 8.567}, "sites": [["Sr", "4c", 0, 0.0557, 0.25], ["Ca", "8f", 0, 0.3411, 0.0477], ["Ga", "4c", 0, 0.7942, 0.25]], "relaxed_in": "r²SCAN", "starting_structure": "a calculated one from the Alexandria database"}, "ground_state": {"method": "r²SCAN", "program": "our DFT code", "energy_above_hull_meV_per_atom": 26, "magnetic_order": "ferromagnetic", "kind_of_order_is_decided_in_this_method": false}, "notes_on_the_results": {"notes": ["Within 1.5 eV of the Fermi level the density of states, per eV and atom and averaged over about 0.1 eV, is highest (1.57) at +1.20 eV. Within 1.5 eV of the Fermi level it is lowest (0.32) at +0.05 eV.", "The remaining notes are on the crystal's structure and ground state.", "The magnetic order is undecided, since a rougher run with opposed spins, which are slight within the atomic spheres, ended near or below parallel spins and wasn't followed up. DFT often gives a metal weak moments that the real one lacks, so this one's may not be real."]}, "run_times": {"this_property": ["Our DFT code, r²SCAN single point with density of states, 2 runs (8 atoms, 256 k-points, 1,568-point k-mesh for the density of states, spin-polarised): 86 to 94 s each on 16 vCPUs.", "Of these, the runs added for the analysis of the shells (methods run: r²SCAN) used 25 vCPU-minutes.", "Of these, the runs added for the analysis of the Fermi level (methods run: r²SCAN) used 23 vCPU-minutes.", "A calculation may also rest on runs that weren't added for it."]}}